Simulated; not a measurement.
{"formula": "SbF4", "space_group": "P2_1/c", "property": "large polarons", "method": {"name": "r²SCAN+rVV10, by Fröhlich's model and Feynman's solution of it, from the band masses, the Born charges and the vibrations at Γ, with the response to a field in r²SCAN", "program": "dft", "known_error": "In our tests on six simple semiconductors and halides, the electrons' coupling lay within 20% of the value that follows from measurements in five (listed by Devreese, arXiv:cond-mat/0004497) and was half of it in CuCl (whose measured phonon we took from memory), and holes, edges of d or f bands and compounds of Pb, Bi or Po weren't tested."}, "notes": ["Spin–orbit coupling is left out. Where an edge is made of the levels of Sb, other than s levels, it can change that carrier's mass severalfold, and the other values change with the mass.", "Masses are in electron masses, at the polar phonons' energy from each band edge, and α is the Fröhlich coupling. The model leaves out short-range forces, which can trap a carrier whatever its α.", "Here k is in the reciprocal vectors of the cell that is given.", "The remaining notes are on the crystal's structure and ground state.", "The gap of a halide in r²SCAN+rVV10 is typically 25 to 35% too narrow, by our tests."], "caution": "Some of these results are doubtful; see the notes after them.", "values": {"electron_frohlich_coupling": 7.83, "electron_polaron_binding_meV": null, "electron_polaron_mass_m_e": null, "hole_frohlich_coupling": 13.3, "hole_polaron_binding_meV": null, "hole_polaron_mass_m_e": null, "mean_longitudinal_polar_phonon_meV": 34}, "structure": {"cell": {"a": 9.214, "b": 11.864, "c": 11.575, "beta": 107.39}, "sites": [["Sb", "4e", 0.1013, 0.1522, 0.3493], ["Sb", "4e", 0.2558, 0.0737, 0.0575], ["Sb", "4e", 0.2773, 0.6628, 0.9589], ["Sb", "4e", 0.304, 0.0956, 0.7087], ["F", "4e", 0.1075, 0.1744, 0.9558], ["F", "4e", 0.1297, 0.6922, 0.0376], ["F", "4e", 0.142, 0.5515, 0.4878], ["F", "4e", 0.1437, 0.0789, 0.174], ["F", "4e", 0.1477, 0.2015, 0.742], ["F", "4e", 0.1469, 0.5391, 0.8735], ["F", "4e", 0.1526, 0.1101, 0.5417], ["F", "4e", 0.1748, 0.7546, 0.8272], ["F", "4e", 0.173, 0.5219, 0.2307], ["F", "4e", 0.3167, 0.158, 0.3991], ["F", "4e", 0.3585, 0.0757, 0.9376], ["F", "4e", 0.3654, 0.5564, 0.0863], ["F", "4e", 0.3599, 0.2058, 0.1292], ["F", "4e", 0.4006, 0.7208, 0.5431], ["F", "4e", 0.4095, 0.5108, 0.6644], ["F", "4e", 0.4192, 0.6188, 0.8807]], "relaxed_in": "r²SCAN+rVV10", "starting_structure": "a measured one from the Crystallography Open Database"}, "ground_state": {"method": "r²SCAN+rVV10", "program": "dft", "energy_above_hull_meV_per_atom": 0, "magnetic_order": "none"}, "notes_on_the_results": {"notes": ["ε∞ is 2.42 and ε₀ is 15.2, and 1/ε∞ − 1/ε₀, as a mean over directions, is 0.334. The longitudinal polar modes that screen most lie between 12 and 86 meV. One mean stands for them only roughly.", "Electrons, at Γ: the conductivity mass is 1.1, and α uses ⟨√m⟩² = 1.2. Summed over the polar modes, α is 7.83, and with a mean phonon of 33 meV the length √(ħ/2mω) is 9.7 Å. The polaron is bound by 314 meV, and its mass is 76. With the band's anisotropy, the coupling is taken to add to the polaron's mass as α = 9.22 would in a round band. By direction and band, the masses run from about 0.56 to 2.3 or more, so one mass stands for them only roughly. The polaron's binding and mass count as no value, since so strongly coupled a carrier may well trap itself and hop, which a large polaron's model doesn't describe.", "Holes, at the zone-boundary point k = (0.5, 0, 0): the conductivity mass is 3.1, and α uses ⟨√m⟩² = 3.4. Summed over the polar modes, α is 13.32, and with a mean phonon of 33 meV the length √(ħ/2mω) is 5.8 Å. The polaron is bound by 723 meV, and its mass is 2400. With the band's anisotropy, the coupling is taken to add to the polaron's mass as α = 14.91 would in a round band. By direction and band, the masses run from about 1.8 to 7.6 or more, so one mass stands for them only roughly. The polaron's binding and mass count as no value, since so strongly coupled a carrier may well trap itself and hop, which a large polaron's model doesn't describe."]}, "run_times": {"this_property": ["r²SCAN+rVV10 finite-difference Γ-point phonons with their ground state (80 atoms, 12 k-points): 58 min on 16 vCPUs (Intel Xeon).", "r²SCAN DFPT permittivity and Born charges with their ground state (80 atoms, 12 k-points, further k-points of its own for the field's response): 2.2 min on 16 vCPUs (Intel Xeon).", "r²SCAN+rVV10 single point with band energies, 2 runs (80 atoms, 12 k-points, bands at 105 k-points): 2.1 to 7.1 min each on 16 vCPUs.", "Together these used 19 vCPU-hours."]}}